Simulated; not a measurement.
{"formula": "Gd2NBr3", "space_group": "P-1", "property": "refractive index and optical absorption", "method": {"name": "r²SCAN+rVV10 by independent particles, moved to HSE06's gap, without excitons, local fields, phonons or spin–orbit coupling", "program": "dft", "known_error": "We have no test on magnets, and in our tests on 54 other crystals with direct gaps over 1.2 eV, it missed the refractive index measured below the gap by 3% on average."}, "notes": ["In a magnet one shift for all transitions is crude, and those within an ion's own shell, which colour many such crystals, are missing. r²SCAN+rVV10 misplaces the f levels of Gd, so the transitions from or to them are unreliable.", "The onsets rest on HSE06's gap, which is too narrow in such halides, and leave out excitons, which lower a real edge and so take back part of that error. In our tests on five, that gap lay from 1.5 eV under the measured edge of absorption to 0.3 above it.", "Coordinates of k are in the reciprocal axes of the conventional cell.", "The remaining notes are on the crystal's structure and ground state.", "The gap of a halide in r²SCAN+rVV10 is typically 25 to 35% too narrow, by our tests.", "r²SCAN+rVV10 can choose the wrong magnetic order, or give one to a crystal that really has none."], "caution": "The crystal's structure or ground state is in some doubt; see the notes after the results.", "values": {"refractive_index_at_long_wavelengths": 2.07, "electronic_permittivity": 4.27, "refractive_index_at_589_nm": 2.13, "refractive_index_at_589_nm_by_polarisation": {"at 42° from b": 2.1, "at 47° from a": 2.12, "at 43° from c": 2.15}, "birefringence_at_long_wavelengths": 0.046, "birefringence_at_589_nm": 0.052, "abbe_number": 26, "onset_of_direct_absorption_at_1_per_μm_eV": 4.31, "onset_above_band_gap_eV": 0.06, "onset_of_direct_absorption_at_10_per_μm_eV": 4.66, "direct_absorption_at_589_nm_per_μm": 0, "efficiency_of_an_ideal_solar_cell_0.5_μm_thick_by_direct_absorption_percent": 0.0}, "structure": {"cell": {"a": 8.231, "b": 8.338, "c": 10.264, "alpha": 107.25, "beta": 103.84, "gamma": 99.24}, "sites": [["Gd", "2i", 0.0725, 0.4182, 0.3566], ["Gd", "2i", 0.2002, 0.2571, 0.6742], ["Gd", "2i", 0.3443, 0.5789, 0.0596], ["Gd", "2i", 0.4073, 0.6601, 0.7291], ["N", "2i", 0.1529, 0.4773, 0.5934], ["N", "2i", 0.4023, 0.4721, 0.8521], ["Br", "2i", 0.035, 0.6394, 0.1731], ["Br", "2i", 0.0731, 0.0698, 0.3629], ["Br", "2i", 0.2237, 0.8167, 0.9113], ["Br", "2i", 0.2255, 0.2558, 0.1122], ["Br", "2i", 0.4291, 0.656, 0.4364], ["Br", "2i", 0.4546, 0.0547, 0.7418]], "relaxed_in": "r²SCAN+rVV10", "starting_structure": "a measured one from the Crystallography Open Database"}, "ground_state": {"method": "r²SCAN+rVV10", "program": "dft", "energy_above_hull_meV_per_atom": 0, "magnetic_order": "ferrimagnetic", "kind_of_order_is_decided_in_this_method": false}, "notes_on_the_results": {"notes": ["Every transition is moved up by 0.96 eV, which makes the least direct gap 4.26 eV, as in HSE06. That is also its band gap, to within 0.02 eV.", "The transition across r²SCAN+rVV10's least direct gap, at the zone-boundary point k = (0.5, 0.5, −0.5), is weak: its Kane energy 2|p|²/m is 0.05 eV, as a mean over polarisations. That is summed over the 2 transitions within about 0.03 eV of the lowest. The first transition at that point whose mean Kane energy is 1 eV or more lies 0.72 eV higher.", "Some polarisation reaches 1 per μm at 4.28 eV, and at 4.52 eV all of them do, a spread of 0.25 eV. The first polarisation lies at 49° from a and the last at 29° from b, 90° apart.", "Up to 11 eV, the mean ε₂, smoothed, has a peak of 5.8 at 8.9 eV.", "The remaining notes are on the crystal's structure and ground state.", "The magnetic order is undecided, since the lowest states are too close to rank with confidence. Its opposed Gd moments are equal, as in an antiferromagnet, and it counts as ferrimagnetic only because no symmetry relates their sites."]}, "run_times": {"this_property": ["HSE06 single point with band energies (24 atoms, 12 k-points, bands at 7 k-points, spin-polarised): 89 s on 32 vCPUs (AMD EPYC).", "r²SCAN+rVV10 single point with independent-particle optics, 2 runs (24 atoms, 80 k-points, spin-polarised): 3.5 min (1 k-point for the optics, 146 empty bands) and 36 min (210 empty bands) on 16 vCPUs (AMD EPYC).", "Together these used 11 vCPU-hours."]}}